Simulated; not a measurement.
{"formula": "Ba3Al5", "space_group": "P6_3/mmc", "property": "surface energy and work function", "of": {"face": "(0 0 0 1)", "terminations": ["Ba, with Al at 1.72 Å beneath it as cut", "Al, with Ba at 0.15 Å beneath it as cut"]}, "method": {"name": "r²SCAN on a slab", "program": "dft", "known_error": "In our r²SCAN tests, work functions were 0.2 eV too low on average and up to 0.7 (37 faces of 16 crystals), and five elements' mean surface energies within 21% of measurement; compounds' are untested."}, "notes": ["The surface stress is rough: in our test on one face of a metal, it went from 0.8 to 1.9 N/m with the mesh and the thickness.", "The cut breaks 25.3 Ba–Al (3.60 to 4.06 Å) and 9.5 Ba–Ba (3.96 Å) bonds per nm², for the two new faces together.", "The slab's two sides differ, so its energy and stress are their means, and any pair of numbers is in the order of the terminations.", "The slab is bare and stoichiometric. A learned potential (PET-OMat) chose its cut and starting positions, from which r²SCAN relaxed it, with its middle held. A reconstruction may have been missed, and no other thickness was tried."], "structure": {"cell": {"a": 6.041, "c": 14.856}, "sites": [["Ba", "2a", 0, 0, 0], ["Ba", "4f", "1/3", "2/3", 0.126], ["Al", "4f", "1/3", "2/3", 0.616], ["Al", "6h", 0.8439, 0.6878, 0.25]], "relaxed_in": "r²SCAN", "starting_structure": "a calculated one from the Materials Project", "slab": {"atoms": 16, "thickness_A": 14.9, "surface_cell": {"a": 6.04, "b": 6.04, "gamma": 120.0}}}, "values": {"mean_surface_energy_J_per_m2": 0.5, "work_function_eV": [2.21, 2.42], "mean_tensile_surface_stress_averaged_over_directions_N_per_m": -0.1, "outer_atoms_move_out_from_slab_middle_A": [{"Ba": -0.62}, {"Al": -0.31}]}, "ground_state": {"method": "r²SCAN", "program": "dft", "energy_above_hull_meV_per_atom": 4, "magnetic_order": "none"}, "notes_on_the_results": {"notes": ["Another cut of this face gives 0.45 J/m²."]}, "run_times": {"this_property": ["The learned potential PET-OMat, first guess at the structure, which DFT may not use (16 atoms): 11 s on 4 vCPUs (AMD EPYC).", "The learned potential PET-OMat, screening and relaxations of candidate slabs, 3 runs (at most 112 atoms): from 80 s (1 face) to 4.4 min (14 faces) on 16 vCPUs, summing to 8.3 min.", "r²SCAN relaxation in a fixed cell (16 atoms, 36 k-points, cell with vacuum, 4 steps): 19 s on 4 vCPUs (AMD EPYC 9R45).", "r²SCAN relaxation in a fixed cell (32 atoms, 24 k-points, cell with vacuum, 5 steps): 21 s on 16 vCPUs (AMD EPYC).", "r²SCAN single point, 2 runs (16 atoms): 33 s (405 k-points) and 38 s (81 k-points, cell with vacuum) on 4 vCPUs (Intel Xeon).", "r²SCAN single point, 2 runs (32 atoms): 32 s (54 k-points, cell with vacuum) and 39 s (270 k-points) on 16 vCPUs (AMD EPYC).", "r²SCAN relaxation in a fixed cell, 5 runs (cell with vacuum): from 29 s (32 atoms, 18 k-points, 5 steps) to 2.5 min (96 atoms, 12 k-points, 5 steps) on 16 vCPUs (AMD EPYC), summing to 7.0 min.", "r²SCAN single point, 8 runs: from 21 s (16 atoms, 468 k-points) to 1.8 min (96 atoms, 18 k-points, cell with vacuum) on 16 vCPUs (AMD EPYC), summing to 7.5 min.", "Together these used 6.6 vCPU-hours.", "These runs were for 7 cuts of its faces together."]}}